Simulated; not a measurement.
{"formula": "LiI", "space_group": "Fm-3m", "property": "relaxed structure and ground state", "method": {"name": "AM05", "program": "VASP 6.6.1", "in_general": "The crystal is relaxed with density functional theory in VASP, a plane-wave PAW code, using AM05, a GGA functional, with spin. DFT starts from a learned potential's guess (PET-MAD or PET-OMat) where that lies near the starting structure, and from the starting structure too where the guess goes far. A few collinear magnetic orders are tried wherever a moment survives, and the relaxation keeps the starting symmetry unless such an order lowers it. All this is at 0 K, for perfectly ordered crystals, without zero-point energy, spin–orbit coupling, a Hubbard U or long-range dispersion forces. VASP gives the energies, forces and stresses, and our own optimiser moves the atoms and the cell, with the stress corrected for the finite cutoff.", "caveats": ["Spin–orbit coupling, which is left out, may narrow this gap. In our tests on 207 iodides, pooled over methods from PBE and r²SCAN to hybrids and G₀W₀, it took 0.2 eV off the gap in the median, and up to 0.5."]}, "values": {"volume_Å3_per_atom": 26.7, "density_g_per_cm3": 4.16, "formation_energy_eV_per_atom": -1.171, "band_gap_eV": 4.29, "least_direct_gap_eV": 4.3, "magnetic_order": "none"}, "structure": {"cell": {"a": 5.977}, "sites": [["Li", "4a", 0, 0, 0], ["I", "4b", 0.5, 0.5, 0.5]], "relaxed_in": "AM05", "starting_structure": "a measured one from the Crystallography Open Database", "before_relaxation": {"space_group": "Fm-3m", "cell": {"a": 6}, "sites": [["Li", "4a", 0, 0, 0], ["I", "4b", 0.5, 0.5, 0.5]]}}, "measured": ["Measured at an unlisted temperature: a = 6.000 Å (Wyckoff, Crystal Structures, volume 1, 1963; COD 9008669). The relaxed volume is 1.1% smaller."], "notes_on_the_results": {"notes": ["Relaxed LiI: space group Fm-3m, 2 atoms in the primitive cell, 26.70 Å³ per atom, 4.16 g/cm³", "Neighbours: Li has 6 I at 2.99 Å [LiI₆ octahedron]. I has 6 Li at 2.99 Å.", "Formation energy: −1.171 eV per atom, from bcc Li (space group Im-3m) and solid I₂ (space group Cmce).", "Magnetism: no moments survive from a start with parallel spins.", "Band gap (AM05): 4.29 eV, indirect, from a point near k = (0.17, 0.17, 0) to Γ. At their nearest, the two edges' k-points lie 0.25 Å⁻¹ apart. The least direct gap is 4.30 eV, at Γ. Spin–orbit coupling, which is left out, may narrow this gap. In our tests on 207 iodides, pooled over methods from PBE and r²SCAN to hybrids and G₀W₀, it took 0.2 eV off the gap in the median, and up to 0.5. Here k is in the reciprocal axes of the conventional cell."]}, "run_times": {"this_calculation": ["VASP, AM05 single point, 2 runs (2 atoms): 7 s (5×5×5 k-mesh, spin-polarised, light settings) and 13 s (7×7×7 k-mesh) on 16 vCPUs (AMD EPYC).", "The learned potential PET-OMat, finite-difference Hessian to precondition DFT's relaxation (2 atoms): 8 s on 4 vCPUs (Intel Xeon).", "VASP, AM05 relaxation (2 atoms, 5×5×5 k-mesh, 3 steps): 21 s on 16 vCPUs (AMD EPYC).", "VASP, AM05 single point with band energies (2 atoms, 6×6×6 k-mesh, bands at 56 k-points): 15 s on 16 vCPUs (AMD EPYC).", "Together these used 15 vCPU-minutes."]}}